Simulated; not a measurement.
{"material": "AgO", "space_group": "P4_2/mmc (131)", "method": "Plane-wave PAW DFT in our DFT code, on a perfect, fully ordered crystal, which may really be disordered, or stable only at another pressure or temperature. The main method, r²SCAN, relaxed it at 0 K within its space group, and searched its primitive cell for a lower electronic or magnetic state. Its Fermi surface is in r²SCAN, PBEsol, LAK (the meta-GGA of Lebeda, Aschebrock and Kümmel), HSE06 and r²SCAN with spin–orbit coupling, all from that structure and any moments, with no further search. Spin–orbit coupling is left out unless it's named. The interpolated bands were cut into sheets at a row of energies, for a thermal mean at 295 K, and Chambers's formula was summed over the electrons' semiclassical orbits on them, without magnetic breakdown. Except in any section on phonons, the scattering isn't calculated. Every state is assumed to have either the same mean free path λ or the same relaxation time, whose size then cancels from the weak-field Hall coefficient.", "definitions": "The Hall tensor R is that of E = (R B) × J, and is negative for electrons. Its mean is a third of its trace. The Hall density is 1/|eR|, from that mean, and counts the carriers only for a single round pocket. ρλ is the resistivity times an equal path, and its mean is that of the mean conductivity. The Hall mobility is the size of the mean R over the mean resistivity, so in an anisotropic metal it mixes directions. It's left out where the anisotropy is extreme, or puts it above the mobility for every choice of axes. The ballistic conductance is per area of the named plane. x lies along a, y in the plane of a and b, and z at right angles to both.", "tests": "Our tests, as shares of a Hall tensor's largest component (or of 0.5e-10 m³/C, if that is more), for assumed scattering: in the main method, finer meshes and sheets moved about 4,000 metals' tensors at 0 K by a median 0.3%, about one in 100 by over 10%, and the worst by 56%. Our own sum over the triangles stands in for the orbits where the usual sheets failed, where ρλ differs over tenfold between directions, or where the tensors at 0 and 295 K lie very far apart. In PBEsol, VASP with BoltzTraP2 repeated 131 cells of up to 8 atoms within a median 2.5% for equal paths and 5% for equal times, though a tenth were over about 20% off, and the worst 73%. The finer settings moved the mean transverse magnetoresistance at 100 T nm by a median 0.3% of itself and up to 20%, where it's over 0.001%. HSE06's k-mesh is twice as coarse as the others', and neither it nor the phonons' meshes were tested.", "lab_check": "Our Hall coefficients missed their lab check, which was fixed beforehand for equal paths. In 15 nonmagnetic compounds at room temperature, two of them silicides and none an aluminide, the main method's differed from the measured ones by a median 59%, with one sign wrong, and 5 of 14 elements' signs were wrong too. For equal times the compounds' differed by 57%, with no sign wrong. With the phonons' own scattering they differed by 39%, with no sign wrong, in the 14 that gave a value. Most of the measurements are of films or were read off figures, and three doubtful ones were left out. Other studies of three of our worst misses, which we looked for only afterwards, differ from those used by up to tenfold and lie nearer to ours, so these figures may overstate our errors up to twofold.", "doubts": ["Some of these results are doubtful; see the notes after them."], "with_the_phonons'_scattering": {"method": "The linearised Boltzmann equation was solved at 295 K, at each functional's own 0 K lattice and without spin–orbit coupling, with harmonic phonons and their couplings from density-functional perturbation theory. It leaves out thermal expansion, anharmonicity, defects and all other scattering. The mean free path is ρλ over the resistivity, averaged over three axes.", "by_method": {"r²SCAN": {"Hall_coefficient_1e-10_m3_C": {"field along a": -1.99, "field along c": 1.22, "mean": -0.916}, "resistivity_uohm_cm": {"along a": 135.0, "along c": 74.4, "mean": 106.0}, "mean_free_path_nm": 1.65, "Hall_mobility_cm2_V_s": 0.86, "cell_lengths_A": [3.234, 3.234, 5.547]}, "PBEsol": {"Hall_coefficient_1e-10_m3_C": {"field along a": -2.01, "field along c": 1.05, "mean": -0.988}, "resistivity_uohm_cm": {"along a": 95.6, "along c": 56.5, "mean": 77.7}, "mean_free_path_nm": 2.19, "Hall_mobility_cm2_V_s": 1.3, "cell_lengths_A": [3.229, 3.229, 5.48]}, "RPBE": {"Hall_coefficient_1e-10_m3_C": {"field along a": -2.31, "field along c": 1.36, "mean": -1.08}, "resistivity_uohm_cm": {"along a": 109.0, "along c": 63.4, "mean": 88.0}, "mean_free_path_nm": 2.12, "Hall_mobility_cm2_V_s": 1.2, "cell_lengths_A": [3.349, 3.349, 5.613]}}, "the_resistivity's_lab_check": "This method missed its lab check. At room temperature the main method differed from the measured phonon-limited resistivities of 10 compounds by a factor of 1.6 on average (7 too low). Studies of one compound can differ by 70%. It differed from 16 less certain values, most of which include defects' resistance, by a factor of 1.9 on average (15 too low)."}, "Hall_coefficient_at_295_K_for_assumed_scattering_1e-10_m3_C": {"r²SCAN": {"equal_mean_free_paths": {"field along a": -2.04, "field along c": 1.3, "mean": -0.926}, "equal_relaxation_times": {"field along a": -3.42, "field along c": 1.15, "mean": -1.9}}, "PBEsol": {"equal_mean_free_paths": {"field along a": -1.87, "field along c": 1.05, "mean": -0.897}, "equal_relaxation_times": {"field along a": -3.3, "field along c": 0.9, "mean": -1.9}}, "LAK": {"equal_mean_free_paths": {"field along a": -2.15, "field along c": 1.43, "mean": -0.953}, "equal_relaxation_times": {"field along a": -3.49, "field along c": 1.31, "mean": -1.89}}, "HSE06": {"equal_mean_free_paths": {"field along a": -3.86, "field along c": 2.82, "mean": -1.64}, "equal_relaxation_times": {"field along a": -4.12, "field along c": 2.05, "mean": -2.06}}, "r²SCAN with spin–orbit coupling": {"equal_mean_free_paths": {"field along a": -2.07, "field along c": 1.32, "mean": -0.942}, "equal_relaxation_times": {"field along a": -3.44, "field along c": 1.17, "mean": -1.9}}}, "its_mean_for_equal_paths": {"sign": "All 5 methods with a value have it negative, though they share that assumption.", "range_across_methods_1e-10_m3_C": 0.743, "as_percent_of_their_mean_size": 69.0}, "from_that_mean": {"r²SCAN": {"sign": "as of electrons", "Hall_density_1e22_per_cm3": 6.74, "Hall_density_per_atom": 0.978, "Hall_mobility_for_each_nm_of_path_cm2_V_s": 0.525}, "PBEsol": {"sign": "as of electrons", "Hall_density_1e22_per_cm3": 6.96, "Hall_density_per_atom": 1.01, "Hall_mobility_for_each_nm_of_path_cm2_V_s": 0.521}, "LAK": {"sign": "as of electrons", "Hall_density_1e22_per_cm3": 6.55, "Hall_density_per_atom": 0.949, "Hall_mobility_for_each_nm_of_path_cm2_V_s": 0.533}, "HSE06": {"sign": "as of electrons", "Hall_density_1e22_per_cm3": 3.81, "Hall_density_per_atom": 0.553, "Hall_mobility_for_each_nm_of_path_cm2_V_s": 0.83}, "r²SCAN with spin–orbit coupling": {"sign": "as of electrons", "Hall_density_1e22_per_cm3": 6.62, "Hall_density_per_atom": 0.96, "Hall_mobility_for_each_nm_of_path_cm2_V_s": 0.529}}, "by_band_in_r²SCAN_for_equal_paths": {"about": "The bands near the Fermi level, upwards in energy, but for those with next to no part. Two that a screw axis sticks together on a face of the zone count as one.", "bands": [{"percent_of_the_conductivity": 43.5, "part_of_the_mean_Hall_coefficient_1e-10_m3_C": 2.48}, {"percent_of_the_conductivity": 56.5, "part_of_the_mean_Hall_coefficient_1e-10_m3_C": -3.4}]}, "magnetoresistance": {"about": "The rise of the resistivity in a field, in % and to no finer than 0.001, for equal paths. It depends only on the field times the path. A mean is over fields and currents along x, y and z. These values have no lab check.", "transverse_mean": {"r²SCAN": {"100 T nm": 0.73, "1000 T nm": 24.0}, "PBEsol": {"100 T nm": 0.75, "1000 T nm": 25.0}, "LAK": {"100 T nm": 0.72, "1000 T nm": 24.0}, "HSE06": {"100 T nm": 0.61, "1000 T nm": 20.0}, "r²SCAN with spin–orbit coupling": {"100 T nm": 0.69, "1000 T nm": 24.0}}, "longitudinal_mean": {"r²SCAN": {"100 T nm": 0.25, "1000 T nm": 8.0}, "PBEsol": {"100 T nm": 0.27, "1000 T nm": 8.4}, "LAK": {"100 T nm": 0.23, "1000 T nm": 7.7}, "HSE06": {"100 T nm": 0.2, "1000 T nm": 6.8}, "r²SCAN with spin–orbit coupling": {"100 T nm": 0.22, "1000 T nm": 7.9}}, "in_r²SCAN_at_100_T_nm": {"field along x": {"current along x": 0.35, "current along y": 0.84, "current along z": 0.36}, "field along y": {"current along x": 0.84, "current along y": 0.35, "current along z": 0.36}, "field along z": {"current along x": 0.99, "current along y": 0.99, "current along z": 0.046}}}, "Fermi_surface": {"r²SCAN": {"rho_lambda_1e-16_ohm_m2": {"along a": 22.0, "along c": 12.6, "mean": 17.6}, "mean_speed_1e5_m_s": 4.03, "ballistic_conductance_1e15_S_m2": {"(001)": 0.511, "(100)": 0.345, "(110)": 0.359, "(101)": 0.425, "(111)": 0.406}}, "PBEsol": {"rho_lambda_1e-16_ohm_m2": {"along a": 21.4, "along c": 12.4, "mean": 17.2}, "mean_speed_1e5_m_s": 3.98, "ballistic_conductance_1e15_S_m2": {"(001)": 0.522, "(100)": 0.356, "(110)": 0.37, "(101)": 0.435, "(111)": 0.416}}, "LAK": {"rho_lambda_1e-16_ohm_m2": {"along a": 22.3, "along c": 12.8, "mean": 17.9}, "mean_speed_1e5_m_s": 4.01, "ballistic_conductance_1e15_S_m2": {"(001)": 0.505, "(100)": 0.34, "(110)": 0.354, "(101)": 0.419, "(111)": 0.401}}, "HSE06": {"rho_lambda_1e-16_ohm_m2": {"along a": 24.0, "along c": 14.5, "mean": 19.7}, "mean_speed_1e5_m_s": 5.18, "ballistic_conductance_1e15_S_m2": {"(001)": 0.449, "(100)": 0.309, "(110)": 0.324, "(101)": 0.382, "(111)": 0.367}}, "r²SCAN with spin–orbit coupling": {"rho_lambda_1e-16_ohm_m2": {"along a": 22.3, "along c": 12.7, "mean": 17.8}, "mean_speed_1e5_m_s": 3.97, "ballistic_conductance_1e15_S_m2": {"(001)": 0.507, "(100)": 0.342, "(110)": 0.355, "(101)": 0.42, "(111)": 0.401}}}, "at_0_K": {"Hall_coefficient_1e-10_m3_C": {"r²SCAN": {"equal_mean_free_paths": {"field along a": -1.64, "field along c": 1.08, "mean": -0.735}, "equal_relaxation_times": {"field along a": -3.43, "field along c": 1.15, "mean": -1.91}}}, "largest_change_of_a_component_with_finer_meshes_and_sheets_in_r²SCAN": {"equal_mean_free_paths": {"1e-10_m3_C": 0.005, "percent_of_the_largest_component": 0.3}, "equal_relaxation_times": {"1e-10_m3_C": 0.002, "percent_of_the_largest_component": 0.1}}}, "copper_calculated_likewise": {"Hall_coefficient_at_295_K_1e-10_m3_C": {"with_the_phonons'_scattering": {"r²SCAN": -0.399, "PBEsol": -0.389, "RPBE": -0.477}, "equal_mean_free_paths": {"r²SCAN": -0.357, "PBEsol": -0.358, "LAK": -0.35, "HSE06": -0.375}, "equal_relaxation_times": {"r²SCAN": -0.452, "PBEsol": -0.453, "LAK": -0.444, "HSE06": -0.472}}, "transverse_magnetoresistance_at_100_T_nm_percent": {"r²SCAN": 0.027, "PBEsol": 0.027, "LAK": 0.027, "HSE06": 0.028}}, "structure_in_r²SCAN": {"conventional_cell": {"lengths_A": [3.2339, 3.2339, 5.5473], "angles_deg": [90.0, 90.0, 90.0]}, "primitive_vectors_A": [[3.2339, 0.0, 0.0], [0.0, 3.2339, 0.0], [0.0, 0.0, 5.5473]], "fractional_sites": [["Ag", 0.0, 0.5, 0.0], ["Ag", 0.5, 0.0, 0.5], ["O", 0.0, 0.0, 0.25], ["O", 0.0, 0.0, 0.75]]}, "notes_on_the_results": {"doubts": ["In HSE06 the program warned of a possible lower state, with a gap or unpaired spins, though true metals can get that warning too. None was searched for.", "In r²SCAN its bands' parts of the mean Hall coefficient for equal paths nearly cancel, so unequal scattering could change even its sign."]}, "run_times": ["r²SCAN relaxation of the crystal, with a search for lower electronic states, in our DFT code (4 atoms): 39 s on 32 vCPUs (AMD EPYC).", "r²SCAN Fermi sheets at 295 K, with their orbits in a magnetic field, in our DFT code (4 atoms): 23 s on 16 vCPUs (AMD EPYC 9R45).", "r²SCAN Fermi sheets at 0 K, with their orbits in a magnetic field, in our DFT code, 2 runs (4 atoms): 18 to 30 s each on 16 vCPUs (AMD EPYC, Intel Xeon).", "PBEsol Fermi sheets at 295 K, with their orbits in a magnetic field, in our DFT code (4 atoms): 28 s on 16 vCPUs (Intel Xeon).", "LAK Fermi sheets at 295 K, with their orbits in a magnetic field, in our DFT code (4 atoms): 24 s on 16 vCPUs (AMD EPYC).", "HSE06 Fermi sheets at 295 K, with their orbits in a magnetic field, in our DFT code (4 atoms): 38 s on 16 vCPUs (AMD EPYC).", "r²SCAN with spin–orbit coupling Fermi sheets at 295 K, with their orbits in a magnetic field, in our DFT code (4 atoms): 26 s on 16 vCPUs (AMD EPYC).", "r²SCAN phonons and their Hall coefficient, in our DFT code (4 atoms): 559 s on 32 vCPUs (AMD EPYC).", "PBEsol relaxation of the crystal, with a search for lower electronic states, in our DFT code (4 atoms): 32 s on 32 vCPUs (Intel Xeon).", "PBEsol phonons and their Hall coefficient, in our DFT code (4 atoms): 324 s on 32 vCPUs (AMD EPYC).", "RPBE relaxation of the crystal, with a search for lower electronic states, in our DFT code (4 atoms): 60 s on 32 vCPUs (AMD EPYC 9755).", "RPBE phonons and their Hall coefficient, in our DFT code (4 atoms): 473 s on 32 vCPUs (Intel Xeon)."]}